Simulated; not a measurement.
{"formula": "Ba4AgZn3", "space_group": "Pmm2", "property": "Bader charges", "method": {"name": "r²SCAN, with Bader's analysis of the density", "program": "our DFT code", "known_error": "In our tests on over 100 crystals, our DFT code's and VASP's mean charges of an element differed by 0.01 e in the median, and by about 0.3 e at most, in perchlorates, where our DFT code's match a calculation with all the electrons."}, "notes": ["Sites are numbered by element in the order of the structure's list, and are given only where an element's atoms differ by 0.05 e or more.", "A Bader charge is not an oxidation state: in a salt it's usually smaller, and in an alloy it also counts how the atoms share the space.", "Our own script averages the atoms' charges, and gives any maximum of the density on a bond between two like atoms of a non-metal or metalloid to those atoms.", "Electrons between the atoms, as in an electride, count as an atom's unless the density has a maximum there."], "structure": {"cell": {"a": 5.115, "b": 4.745, "c": 11.698}, "sites": [["Ba", "1a", 0, 0, 0], ["Ba", "1b", 0, 0.5, 0.287], ["Ba", "1c", 0.5, 0, 0.4949], ["Ba", "1d", 0.5, 0.5, 0.7912], ["Ag", "1a", 0, 0, 0.6966], ["Zn", "1b", 0, 0.5, 0.5898], ["Zn", "1c", 0.5, 0, 0.1877], ["Zn", "1d", 0.5, 0.5, 0.0975]], "relaxed_in": "r²SCAN", "starting_structure": "a calculated one from the Alexandria database"}, "values": {"mean_charges_e": {"Ba": 1.01, "Ag": -1.19, "Zn": -0.95}, "charges_of_unlike_sites_e": {"Zn1": -0.85, "Zn2": -1.0, "Zn3": -1.0}, "mean_basin_volumes_Å3": {"Ba": 35.4, "Ag": 38.5, "Zn": 34.6}}, "ground_state": {"method": "r²SCAN", "program": "our DFT code", "energy_above_hull_meV_per_atom": 21, "magnetic_order": "none"}, "run_times": {"this_property": ["Our DFT code, r²SCAN single point with Bader charges (8 atoms, 294 k-points): 47 s on 4 vCPUs (AMD EPYC)."]}}